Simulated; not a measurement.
{"formula": "Ti2Rh9Zn", "space_group": "P4/mmm", "property": "plasma frequency and Fermi velocity", "method": {"name": "r²SCAN", "program": "The DFT code and BoltzTraP2 26.3.1", "known_error": "In our tests on 28 metals, its plasma frequencies missed the measured ones by 13% in the median and were mostly too high, most of all in the magnets Fe and FeSn, at 1.7 and 2.6 times the measured."}, "notes": ["BoltzTraP2 interpolated the bands from 5325 irreducible k-points. The sums over the Fermi surface are at 300 K, without spin–orbit coupling. The plasma frequency is Drude's, unscreened. All electrons are taken to have one mean free path λ, which isn't calculated. Correlations that make electrons heavier are left out."], "values": {"plasma_frequency_eV": 5.01, "rms_fermi_velocity_1e5_m_per_s": 3.65, "resistivity_times_mean_free_path_1e-16_ohm_m2": 8.21, "lowest_plasma_frequency_eV": 4.29, "highest_plasma_frequency_eV": 5.34, "resistivity_times_mean_free_path_along_best_axis_1e-16_ohm_m2": 7.37, "resistivity_times_mean_free_path_along_worst_axis_1e-16_ohm_m2": 10.6}, "structure": {"cell": {"a": 3.807, "c": 11.478}, "sites": [["Ti", "2g", 0, 0, 0.3293], ["Rh", "1c", 0.5, 0.5, 0], ["Rh", "2e", 0, 0.5, 0.5], ["Rh", "2h", 0.5, 0.5, 0.3348], ["Rh", "4i", 0, 0.5, 0.1678], ["Zn", "1a", 0, 0, 0]], "relaxed_in": "r²SCAN", "starting_structure": "a calculated one from the Alexandria database"}, "ground_state": {"method": "r²SCAN", "program": "dft", "energy_above_hull_meV_per_atom": 29, "magnetic_order": "none"}, "notes_on_the_results": {"notes": ["The plasma frequency is 5.34 eV in the ab plane and 4.29 along c, with a root mean square of 5.01. On their own k-mesh, these sums have 1.00 states per eV and atom at the Fermi level.", "The resistivity times λ is 7.37 × 10⁻¹⁶ Ω m² in the ab plane and 10.6 along c, with a harmonic mean of 8.21."]}, "run_times": {"this_property": ["r²SCAN single point with band energies (12 atoms, 256 k-points, bands at 56 k-points): 19 s on 4 vCPUs (AMD EPYC).", "r²SCAN single point with band energies, 18 runs (12 atoms, 256 k-points): from 13 s (bands at 320 k-points) to 35 s (bands at 761 k-points) on 16 vCPUs, summing to 6.8 min.", "BoltzTraP2, band interpolation and Boltzmann transport, 5 runs (12 atoms, 14 bands): from 4 s (56 irreducible k-points) to 32 s (1,944 irreducible k-points) on 4 vCPUs (AMD EPYC), summing to 55 s.", "BoltzTraP2, band interpolation and Boltzmann transport (12 atoms, 14 bands, 5,325 irreducible k-points): 3.2 min on 32 vCPUs (Intel Xeon).", "Together these used 3.6 vCPU-hours."]}}